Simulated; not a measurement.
{"formula": "Ni4B3", "space_group": "C2/c", "property": "dilute substitutional solute", "of": {"solute": "As"}, "method": {"name": "r²SCAN supercell, relaxed in a fixed cell and corrected for its strain", "program": "dft", "known_error": "In pure non-magnetic metals, plain r²SCAN missed 22 measured heats of solution by 0.13 eV on average and up to 0.5, 32 changes of volume by 0.6 Å³ and up to 3.8, with transition metals' the worst, and 18 bindings with a vacancy by 0.07 eV and up to 0.2, and all three heats at saturation were 0.3 to 0.7 eV too high; no compound was checked."}, "notes": ["One atom of As took the place of one of B or Ni in a supercell of 84 atoms that repeats every 9.3 Å, and the atoms were relaxed in the fixed cell. Each of four unlike sites was calculated.", "An element's sites are numbered in the order in which the structure lists them."], "structure": {"cell": {"a": 6.302, "b": 4.856, "c": 7.796, "beta": 101.69}, "sites": [["Ni", "8f", 0.0455, 0.2478, 0.4959], ["Ni", "8f", 0.207, 0.4288, 0.7914], ["B", "4e", 0, 0.919, 0.25], ["B", "8f", 0.2353, 0.0759, 0.9399]], "relaxed_in": "r²SCAN", "starting_structure": "a measured one from the Crystallography Open Database"}, "values": {"replaces": "B", "site": ["B", "4e", 0, 0.919, 0.25], "heat_of_solution_from_its_element_eV": 1.81, "chemical_potential_of_the_replaced_atom_for_that_heat_from_its_element_eV": -0.23, "heat_of_solution_at_saturation_eV": 2.11, "change_of_volume_Å3_per_solute_atom": 8.8}, "ground_state": {"method": "r²SCAN", "program": "dft", "energy_above_hull_meV_per_atom": 0, "magnetic_order": "none"}, "notes_on_the_results": {"notes": ["Its heat of solution on B1 is 1.81 eV, counted from black As (space group Cmce, not its usual form). That is for the growth of the host that favours the solute most, with a chemical potential, counted from the element at 0 K, of −0.23 eV for B, in equilibrium with solid Ni₂B from the Materials Project. The heat would be 2.59 eV on B2, 3.16 eV on Ni2 and 3.46 eV on Ni1, in the growth that favours each. So those differences needn't be site preferences. The As prefers the site of B1 to that of Ni2 by 1.51 eV where the host is grown poorest in B, and the site of B1 to that of Ni2 by 1.13 eV where it is poorest in Ni. At saturation the heat on B1 is 2.11 eV, with chemical potentials, counted from the elements at 0 K, of −0.27 eV for As and −0.20 eV for B, in equilibrium with solid B₆As from the Materials Project and solid Ni₁₁As₈ from the Materials Project. The higher the heat at saturation, the less dissolves.", "With the As on B1, relaxing moves the nearest atoms: 2 B by 0.21 Å outwards; 6 Ni by 0.03 to 0.20 Å outwards. The As ends 0.26 Å off the site, and as nearest neighbours has 2 B at 2.10 Å and 8 Ni at 2.21 to 2.45 Å. By the cell's stress and the host's bulk modulus, each atom of As would swell the crystal by 8.8 Å³, or 105% of a mean atom's volume. For the fixed cell's strain, 0.06 eV has been taken off its energy there. For a large misfit, larger cells changed the heats by up to 0.2 eV in our three tests, and may change them by more. This state has no moments, and no run started with one on the solute.", "On B2 the As would change the volume by +11.3 Å³, and has 2 B at 2.09 to 2.19 Å and 7 Ni at 2.18 to 2.29 Å. On Ni2 it would change the volume by +5.4 Å³, and has 5 B at 2.13 to 2.52 Å and 5 Ni at 2.36 to 2.56 Å. On Ni1 it would change the volume by +6.6 Å³, and has 6 B at 2.20 to 2.66 Å and 7 Ni at 2.40 to 2.62 Å.", "No site between the atoms was calculated. Each cell was relaxed again after the As had been pushed 0.3 Å off its place, so that no symmetry could hold it. That gained no more than 0.02 eV. A lower form may still have been missed. Zero-point motion and the entropy of vibrations are left out."]}, "run_times": {"this_property": ["Choice of a supercell: 1 s on 16 vCPUs (AMD EPYC).", "r²SCAN single point (14 atoms, 1,296 k-points): 20 s on 16 vCPUs (AMD EPYC).", "r²SCAN single point, 10 runs: from 20 s (14 atoms, 1,296 k-points) to 13 min (84 atoms, 216 k-points) on 16 vCPUs, summing to 45 min.", "r²SCAN relaxation in a fixed cell, 12 runs (84 atoms, 3×3×3 k-mesh): from 84 s (4 steps) to 2.5 min (6 steps) on 16 vCPUs (AMD EPYC), summing to 23 min.", "Together these used 18 vCPU-hours.", "Its runs, timed or not, include those on the perfect crystal, but not any shared ones behind its elements' energies and its competing phases."]}}